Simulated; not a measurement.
{"formula": "BaTa4O6", "space_group": "P4/mmm", "property": "surface energy and work function", "of": {"face": "(1 0 0)", "terminations": ["BaTaO3, with Ta3O3 at 2.09 Å beneath it as cut", "Ta3O3, with BaTaO3 at 2.09 Å beneath it as cut"]}, "method": {"name": "r²SCAN on a slab", "program": "dft", "known_error": "In our r²SCAN tests, work functions were 0.2 eV too low on average and up to 0.7 (37 faces of 16 crystals), and five elements' mean surface energies within 21% of measurement; compounds' are untested."}, "notes": ["Those differ slightly, which adds to the error of any difference between the runs, and can by itself fail a check.", "The surface stress is rough: in our test on one face of a metal, it went from 0.8 to 1.9 N/m with the mesh and the thickness.", "The cut breaks 11.7 Ba–O (2.87 to 2.96 Å), 11.7 Ta–Ta (2.90 to 2.96 Å) and 8.8 Ta–O (2.09 Å) bonds per nm², for the two new faces together.", "The slab's two sides differ, so its energy and stress are their means, and any pair of numbers is in the order of the terminations.", "The slab is bare and stoichiometric. A learned potential (PET-OMat) chose its cut and starting positions, from which r²SCAN relaxed it, with its middle held. A reconstruction may have been missed, and no other thickness was tried.", "The values leave out spin–orbit coupling."], "structure": {"cell": {"a": 4.182, "c": 8.185}, "sites": [["Ba", "1a", 0, 0, 0], ["Ta", "2e", 0, 0.5, 0.5], ["Ta", "2h", 0.5, 0.5, 0.2553], ["O", "1b", 0, 0, 0.5], ["O", "1c", 0.5, 0.5, 0], ["O", "4i", 0, 0.5, 0.2411]], "relaxed_in": "r²SCAN", "starting_structure": "a calculated one from the Alexandria database", "slab": {"atoms": 33, "thickness_A": 12.5, "surface_cell": {"a": 4.18, "b": 8.18, "gamma": 90.0}}}, "values": {"mean_surface_energy_J_per_m2": 1.55, "work_function_eV": [1.84, 3.19], "mean_tensile_surface_stress_averaged_over_directions_N_per_m": 3.1, "outer_atoms_move_out_from_slab_middle_A": [{"Ba": -0.1, "Ta": -0.1, "O": 0.0}, {"Ta": -0.07, "O": {"least": -0.1, "greatest": 0.15}}]}, "ground_state": {"method": "r²SCAN", "program": "dft", "energy_above_hull_meV_per_atom": 18, "magnetic_order": "none"}, "run_times": {"this_property": ["The learned potential PET-OMat, first guess at the structure, which DFT may not use (11 atoms): 9 s on 4 vCPUs (Intel Xeon).", "The learned potential PET-OMat, screening and relaxations of candidate slabs, 3 runs (at most 112 atoms): from 21 s (1 face) to 3.0 min (12 faces) on 16 vCPUs, summing to 4.7 min.", "r²SCAN relaxation in a fixed cell (22 atoms, 81 k-points, cell with vacuum, 5 steps): 5.8 min on 4 vCPUs (Intel Xeon 6975P-C).", "r²SCAN single point (22 atoms, 169 k-points, cell with vacuum): 41 s on 16 vCPUs (Intel Xeon).", "r²SCAN single point, 2 runs (11 atoms): 14 s (1,352 k-points) and 42 s (1,456 k-points) on 4 vCPUs.", "r²SCAN relaxation in a fixed cell, 3 runs (33 atoms, cell with vacuum): from 74 s (45 k-points, 7 steps) to 97 s (36 k-points, 9 steps) on 16 vCPUs (Intel Xeon), summing to 4.2 min.", "r²SCAN single point, 4 runs: from 29 s (11 atoms, 1,404 k-points) to 1.7 min (33 atoms, 78 k-points, cell with vacuum) on 16 vCPUs (Intel Xeon), summing to 3.8 min.", "Together these used 4.0 vCPU-hours.", "These runs were for 4 cuts of its faces together."]}}